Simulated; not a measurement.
{"material": "Rh(111) on MoO₂(−101) (tugarinovite structure)", "family": "metal films on ceramics with which they would react", "design": {"metal": "Rh(111)", "substrate": "MoO2(-101)"}, "interface": "Rh(111) on MoO₂(−101) (tugarinovite structure)", "metal_structure": "fcc", "model": "A clean film on a clean face, at 0 K. It is strained to a common cell with at least six of its atoms to a layer, and never to a smaller one or a multiple of that, even where the two lattices match, so it usually meets the face at many different sites. The work of adhesion is the work to part them, or twice the metal's surface energy if that is less. The contact angle follows from it by the Young–Dupré equation.", "method": "r²SCAN+rVV10 with PAW at 450 eV, in the DFT code. The learned potential PET-MAD searched for the face's reconstruction and the film's placing, and DFT relaxed the lowest that it found, with the ceramic's lower half held and the film's outer layers rigid. There is no dipole correction. Each material's crystal and surface energy, and an insulator's band edges, were calculated once beforehand, and aren't among this design's timed runs.", "check_against_measurements": {"summary": "This method failed its check. On 45 pairs that would react, changes in the work of adhesion were 1.3 J/m² from those of liquid drops, mostly read at second hand, where 0.45 was allowed and predicting none gives 0.94. Under half of the large changes had the right sign. The drops' works were divided by 0.78, for temperature. A real drop lies on the products of its reaction, while this film lies on the unreacted crystal. The angle was not scored, and the height and any barrier are unchecked.", "properties": {}}, "known_limit": "There is no Hubbard U, and no spin unless the metal is a magnet, so the oxide's metal ions at the cut face may be poorly described.", "work_of_adhesion_J_per_m2": 1.92, "work_to_part_J_per_m2": 1.92, "work_to_part_before_sides_relax_J_per_m2": 3.44, "work_to_part_by_PET_MAD_J_per_m2": 0.9, "given_back_as_sides_relax_J_per_m2": {"film": 0.15, "ceramic": 1.37}, "contact_angle_degrees": 106, "metal_surface_energy_J_per_m2": 2.67, "ceramic_surface_energy_mean_of_both_faces_J_per_m2": 2.04, "first_layer_above_highest_ceramic_atom_angstrom": 1.65, "first_layer_to_nearest_ceramic_atom": {"Rh–O": {"least_angstrom": 1.96, "mean_angstrom": 2.37, "film_atoms": 13, "film_atoms_near_the_least": 7, "near_means_within_angstrom": 0.35}, "Rh–Mo": {"least_angstrom": 2.36, "mean_angstrom": 2.92, "film_atoms": 13, "film_atoms_near_the_least": 4, "near_means_within_angstrom": 0.35}}, "in_the_top_angstrom_of_a_cell_of_the_bare_face": "2 O", "area_angstrom2": 81.1, "film_principal_strains": [0.0467, -0.0404], "angle_as_laid_between_film_shortest_in_plane_bond_and_face_shortest_repeat_degrees": 9.3, "k_mesh": [4, 3, 1], "crystals": ["MoO₂ is indexed in P21/c, with a = 5.522 Å, b = 4.864 Å, c = 5.625 Å, β = 120.2°, as DFT relaxed it. It started from the Materials Project's entry mp-559140, which PET-MAD relaxed first."], "structure_relaxed_by_PET_MAD": {"cell_angstrom": [[-5.561, 4.864, 0.0], [-5.561, -9.727, 0.0], [0.0, 0.0, 28.653]], "elements": ["O", "O", "O", "O", "O", "O", "Mo", "Mo", "Mo", "Mo", "Mo", "Mo", "O", "O", "O", "O", "O", "O", "O", "O", "O", "O", "O", "O", "Mo", "Mo", "Mo", "Mo", "Mo", "Mo", "O", "O", "O", "O", "O", "O", "O", "O", "O", "O", "O", "O", "Mo", "Mo", "Mo", "Mo", "Mo", "Mo", "O", "O", "O", "O", "O", "O", "O", "O", "O", "O", "O", "O", "Mo", "Mo", "Mo", "Mo", "Mo", "Mo", "O", "O", "O", "O", "O", "O", "Rh", "Rh", "Rh", "Rh", "Rh", "Rh", "Rh", "Rh", "Rh", "Rh", "Rh", "Rh", "Rh", "Rh", "Rh", "Rh", "Rh", "Rh", "Rh", "Rh", "Rh", "Rh", "Rh", "Rh", "Rh", "Rh", "Rh", "Rh", "Rh", "Rh", "Rh", "Rh", "Rh", "Rh", "Rh", "Rh", "Rh", "Rh", "Rh", "Rh", "Rh", "Rh", "Rh", "Rh", "Rh", "Rh", "Rh", "Rh", "Rh", "Rh", "Rh", "Rh"], "positions_angstrom": [[-7.016, 0.187, 5.5], [-7.016, -4.677, 5.5], [-1.455, 0.187, 5.5], [-4.354, -5.668, 5.898], [-9.915, -5.668, 5.898], [-4.354, -0.804, 5.898], [-8.405, -4.885, 6.731], [-2.845, -0.021, 6.731], [-2.845, -4.885, 6.731], [-5.792, -0.09, 6.943], [-5.792, -4.954, 6.943], [-0.232, -0.09, 6.943], [-9.891, -3.832, 7.688], [-4.331, 1.032, 7.688], [-4.331, -3.832, 7.688], [-7.152, -3.801, 7.896], [-1.591, 1.063, 7.896], [-7.152, 1.063, 7.896], [-8.482, -1.346, 8.111], [-8.482, -6.21, 8.111], [-2.921, -1.346, 8.111], [-5.812, -1.479, 8.22], [-5.812, -6.343, 8.22], [-5.812, 3.385, 8.22], [-4.225, -7.294, 9.199], [-4.225, 2.433, 9.199], [-4.225, -2.431, 9.199], [-7.316, -2.411, 9.308], [-7.316, -7.274, 9.308], [-1.755, -2.411, 9.308], [-5.739, -3.384, 10.226], [-5.739, -8.248, 10.226], [-5.739, 1.479, 10.226], [-8.6, -3.485, 10.389], [-3.039, 1.378, 10.389], [-3.039, -3.485, 10.389], [-4.377, -5.917, 10.517], [-4.377, 3.81, 10.517], [-4.377, -1.054, 10.517], [-7.222, -0.975, 10.719], [-7.23, -5.825, 10.699], [-1.658, -0.982, 10.722], [-5.665, -4.802, 11.608], [-0.096, 0.049, 11.625], [-5.65, 0.049, 11.616], [-3.185, -4.891, 11.761], [-8.746, -4.875, 11.751], [-3.172, -0.034, 11.764], [-7.191, -3.784, 12.571], [-1.602, 1.052, 12.541], [-7.157, 1.046, 12.584], [-10.011, -3.673, 12.678], [-4.436, 1.198, 12.627], [-4.448, -3.73, 12.721], [-5.841, -1.299, 13.107], [-5.85, -6.15, 13.034], [-5.778, 3.543, 13.1], [-8.67, -1.367, 13.251], [-8.629, -6.22, 13.248], [-3.055, -1.389, 13.274], [-7.129, -2.506, 14.087], [-7.124, -7.335, 14.083], [-1.466, -2.535, 14.084], [-4.663, -7.259, 14.185], [-4.536, 2.411, 14.237], [-4.606, -2.407, 14.227], [-8.695, -3.518, 14.927], [-2.986, 1.174, 14.751], [-3.003, -3.557, 14.866], [-5.926, -3.873, 14.802], [-5.864, -8.72, 14.754], [-5.726, 0.91, 14.741], [-6.588, -3.484, 16.671], [-9.676, 0.268, 16.723], [-7.143, -0.881, 16.612], [-8.838, -4.906, 16.584], [-6.254, -6.117, 16.352], [-9.31, -2.262, 16.566], [-8.526, -7.488, 16.456], [-11.439, -3.813, 16.74], [-10.732, -8.982, 16.682], [-8.007, -10.158, 16.636], [-11.093, -6.378, 16.452], [-10.166, -11.552, 16.504], [-13.22, -7.877, 16.636], [-7.703, -2.237, 18.796], [-5.156, -3.331, 18.847], [-8.161, 0.386, 18.849], [-9.866, -3.724, 18.831], [-7.292, -4.847, 18.787], [-10.278, -1.119, 18.752], [-9.412, -6.33, 18.694], [-6.908, -7.43, 18.784], [-11.628, -7.785, 18.806], [-9.061, -8.931, 18.794], [-12.023, -5.191, 18.823], [-11.17, -10.431, 18.823], [-8.589, -11.542, 18.813], [-8.752, -1.014, 20.966], [-6.185, -2.136, 20.966], [-3.619, -3.259, 20.966], [-10.89, -2.51, 20.966], [-8.324, -3.633, 20.966], [-5.758, -4.755, 20.966], [-10.463, -5.129, 20.966], [-7.896, -6.252, 20.966], [-12.601, -6.626, 20.966], [-10.035, -7.748, 20.966], [-7.468, -8.871, 20.966], [-12.174, -9.245, 20.966], [-9.607, -10.367, 20.966], [-6.756, -3.508, 23.153], [-9.75, 0.233, 23.153], [-7.183, -0.889, 23.153], [-8.894, -5.005, 23.153], [-6.328, -6.127, 23.153], [-9.322, -2.386, 23.153], [-8.467, -7.624, 23.153], [-11.461, -3.882, 23.153], [-10.605, -9.12, 23.153], [-8.039, -10.243, 23.153], [-11.033, -6.501, 23.153], [-10.178, -11.739, 23.153], [-13.172, -7.998, 23.153]]}, "structure_relaxed_by_DFT": {"cell_angstrom": [[-5.561, 4.864, 0.0], [-5.561, -9.727, 0.0], [0.0, 0.0, 28.653]], "elements": ["O", "O", "O", "O", "O", "O", "Mo", "Mo", "Mo", "Mo", "Mo", "Mo", "O", "O", "O", "O", "O", "O", "O", "O", "O", "O", "O", "O", "Mo", "Mo", "Mo", "Mo", "Mo", "Mo", "O", "O", "O", "O", "O", "O", "O", "O", "O", "O", "O", "O", "Mo", "Mo", "Mo", "Mo", "Mo", "Mo", "O", "O", "O", "O", "O", "O", "O", "O", "O", "O", "O", "O", "Mo", "Mo", "Mo", "Mo", "Mo", "Mo", "O", "O", "O", "O", "O", "O", "Rh", "Rh", "Rh", "Rh", "Rh", "Rh", "Rh", "Rh", "Rh", "Rh", "Rh", "Rh", "Rh", "Rh", "Rh", "Rh", "Rh", "Rh", "Rh", "Rh", "Rh", "Rh", "Rh", "Rh", "Rh", "Rh", "Rh", "Rh", "Rh", "Rh", "Rh", "Rh", "Rh", "Rh", "Rh", "Rh", "Rh", "Rh", "Rh", "Rh", "Rh", "Rh", "Rh", "Rh", "Rh", "Rh", "Rh", "Rh", "Rh", "Rh", "Rh", "Rh"], "positions_angstrom": [[-7.016, 0.187, 5.5], [-7.016, -4.677, 5.5], [-1.455, 0.187, 5.5], [-4.354, -5.668, 5.898], [-9.915, -5.668, 5.898], [-4.354, -0.804, 5.898], [-8.405, -4.885, 6.731], [-2.845, -0.021, 6.731], [-2.845, -4.885, 6.731], [-5.792, -0.09, 6.943], [-5.792, -4.954, 6.943], [-0.232, -0.09, 6.943], [-9.891, -3.832, 7.688], [-4.331, 1.032, 7.688], [-4.331, -3.832, 7.688], [-7.152, -3.801, 7.896], [-1.591, 1.063, 7.896], [-7.152, 1.063, 7.896], [-8.482, -1.346, 8.111], [-8.482, -6.21, 8.111], [-2.921, -1.346, 8.111], [-5.812, -1.479, 8.22], [-5.812, -6.343, 8.22], [-5.812, 3.385, 8.22], [-4.225, -7.294, 9.199], [-4.225, 2.433, 9.199], [-4.225, -2.431, 9.199], [-7.316, -2.411, 9.308], [-7.316, -7.274, 9.308], [-1.755, -2.411, 9.308], [-5.739, -3.384, 10.226], [-5.739, -8.248, 10.226], [-5.739, 1.479, 10.226], [-8.6, -3.485, 10.389], [-3.039, 1.378, 10.389], [-3.039, -3.485, 10.389], [-4.377, -5.917, 10.517], [-4.377, 3.81, 10.517], [-4.377, -1.054, 10.517], [-7.229, -0.978, 10.711], [-7.232, -5.832, 10.699], [-1.661, -0.983, 10.72], [-5.67, -4.812, 11.608], [-0.104, 0.038, 11.626], [-5.655, 0.044, 11.609], [-3.185, -4.885, 11.748], [-8.742, -4.868, 11.738], [-3.171, -0.021, 11.754], [-7.207, -3.8, 12.558], [-1.607, 1.055, 12.54], [-7.172, 1.042, 12.565], [-10.012, -3.668, 12.669], [-4.446, 1.206, 12.619], [-4.448, -3.713, 12.699], [-5.842, -1.28, 13.071], [-5.855, -6.125, 13.05], [-5.786, 3.568, 13.102], [-8.683, -1.374, 13.208], [-8.646, -6.243, 13.206], [-3.068, -1.398, 13.235], [-7.114, -2.481, 14.061], [-7.135, -7.328, 14.066], [-1.483, -2.541, 14.056], [-4.67, -7.259, 14.155], [-4.555, 2.43, 14.224], [-4.63, -2.382, 14.196], [-8.687, -3.51, 14.91], [-3.007, 1.167, 14.732], [-3.036, -3.587, 14.838], [-5.919, -3.854, 14.777], [-5.872, -8.722, 14.734], [-5.724, 0.915, 14.723], [-6.589, -3.524, 16.641], [-9.66, 0.232, 16.637], [-7.137, -0.919, 16.566], [-8.833, -4.942, 16.545], [-6.265, -6.13, 16.419], [-9.3, -2.317, 16.522], [-8.513, -7.535, 16.432], [-11.439, -3.853, 16.693], [-10.712, -9.035, 16.64], [-8.015, -10.17, 16.598], [-11.072, -6.422, 16.463], [-10.145, -11.596, 16.497], [-13.212, -7.908, 16.572], [-7.701, -2.258, 18.762], [-5.143, -3.376, 18.81], [-8.155, 0.359, 18.796], [-9.857, -3.759, 18.79], [-7.283, -4.878, 18.754], [-10.262, -1.15, 18.722], [-9.431, -6.357, 18.683], [-6.897, -7.47, 18.756], [-11.613, -7.837, 18.77], [-9.054, -8.968, 18.76], [-12.02, -5.228, 18.778], [-11.164, -10.478, 18.776], [-8.583, -11.584, 18.778], [-8.742, -1.046, 20.918], [-6.176, -2.168, 20.918], [-3.609, -3.291, 20.918], [-10.881, -2.542, 20.918], [-8.315, -3.665, 20.918], [-5.748, -4.787, 20.918], [-10.453, -5.161, 20.918], [-7.887, -6.284, 20.918], [-12.592, -6.658, 20.918], [-10.026, -7.78, 20.918], [-7.459, -8.903, 20.918], [-12.164, -9.277, 20.918], [-9.598, -10.399, 20.918], [-6.746, -3.54, 23.105], [-9.74, 0.201, 23.105], [-7.174, -0.921, 23.105], [-8.885, -5.037, 23.105], [-6.318, -6.159, 23.105], [-9.313, -2.418, 23.105], [-8.457, -7.656, 23.105], [-11.451, -3.914, 23.105], [-10.596, -9.152, 23.105], [-8.029, -10.275, 23.105], [-11.024, -6.533, 23.105], [-10.168, -11.771, 23.105], [-13.162, -8.03, 23.105]]}, "notes_on_the_results": {"warnings": ["By PET-MAD's energies of known phases, these two would react, by 0.08 eV an atom. This is their contact before any new phase has grown."]}, "run_times": ["search of a film's placings with PET-MAD (124 atoms): 158 s on 16 vCPUs (AMD EPYC).", "r²SCAN+rVV10 relaxation of a slab, 6 runs (52 to 124 atoms): 55 to 856 s each on 16 vCPUs (AMD EPYC, Intel Xeon)."]}